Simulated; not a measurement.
{"step": "SiH3CH3* → CH3* + SiH3*", "covered_by": "Cl*, 14 in the cell, or 9.1 a nm²", "face": "NbSi₂(10-12)", "about": "Part of a network of reactions for the thermal atomic layer deposition of NbSi2 on itself. The slab was cut from the crystal at rev-vdW-DF2's lattice (a = 4.810, c = 6.607 Å), and is 7.6 Å thick, with its lowest 52% of atoms held and Si outermost. In rev-vdW-DF2 it had the lowest surface energy, by only 1 to 3%, of 24 endings of 6 low-index faces that aren't polar, each in its smallest cell, at chemical potentials midway between those of the film's equilibria with its two neighbouring solids. In rev-vdW-DF2's tests of this slab with Cl, CO and an adatom, a finer k-mesh than the energies' moved an energy of adsorption by up to 0.006 eV (0.5%), a wider cell (where the site was the same) by 0.01 eV (1.0%), and more held layers by 0.03 eV (2.5%), where the percentages are of those energies' mean size.", "method": "Plane-wave PAW DFT in our DFT code. rev-vdW-DF2 made the structures and vibrations, from starts that learned potentials proposed, and r²SCAN+rVV10, optB88-vdW and RPBE are single points on those structures. optB88-vdW is close kin to rev-vdW-DF2, so their agreement shows little. RPBE has no dispersion, so it binds large fragments too weakly, to the slab and to each other. A star marks what is adsorbed. Energies are electronic, with no zero-point energy unless they say so. PET-MAD ran with D3 dispersion. The slab is Nb27Si60, with its lowest 45 atoms held, in a cell of 1.53 nm² by 25 Å, with a dipole correction. Its k-mesh is 2×2 shifted for structures and 3×3 shifted for energies, which are extrapolated from a Gaussian smearing of 0.2 eV. Each energy had a search for lower electronic states. rev-vdW-DF2's also tested for a magnet, and the other methods have spin only where it found one. In a bond or a structure the slab's atoms are marked (s) and the layer's (l), and z is from the slab's highest atom under the layer alone. Atoms count as bonded within 1.22 times the sum of their covalent radii plus 0.1 Å, and hollows of different stacking aren't told apart. Wavenumbers are with the slab held still, so by the reduced mass the stretch of a bond to one of its atoms is too low, by up to about half where that atom is much the lighter. The layer is held still too, so the stretch of a heavy atom's bond to one of its light atoms can be several times too low. The layer's copies are spectators, and whatever the equation names is added to them. Every structure has that same count, which stay whole on the slab but are arranged anew, and its energy is taken against the layer alone, as its own search arranged it, which needn't be the lowest way. What is added can squeeze the spectators into the rest of a small cell, which can cost more than on a wide face at this coverage. Only a metal atom that is added, bare or in a complex, may bond to spectators, and not if one of its ligands is their like. Any other bond to one counts as another species, and so as another step. Whether such a layer would form, or last at a process's temperature, isn't tested here. Each reactant and product is at its lowest found, in a cell of its own with the whole layer. But SiH3CH3* was sought by landing the free molecule, so a lower form may lie behind a barrier. A path may pass through such a form, and the values still count from the given one.", "the_layer_alone_in_rev-vdW-DF2": {"copies_by_their_bonds": {"Cl to 1 Nb and 1 Si": 9, "Cl to 1 Si": 4, "Cl to 2 Nb": 1}, "it_rebuilds_the_face": "It moves atoms of the slab by up to about 1.6 Å."}, "search": "The learned potential PET-MAD began 18 scans and 40 guesses with the bonds half made, tried tops in 112 further arrangements of the spectators, and refined the lowest. A further search put DFT's top on the clean face among the spectators. DFT tried only the lowest few paths, and a lower one may exist. Moves between sites, of the spectators too, are taken to be faster than the step.", "known_errors": ["Against 15 barriers of small molecules on Ru, Rh, Ir and NiAl, derived from measurements (three are those of functionals that match molecular beams, one of them RPBE), the mean absolute error was 0.41 eV (46% of the mean size) in rev-vdW-DF2, 0.50 (55%) in r²SCAN+rVV10, 0.35 (39%) in optB88-vdW and 0.16 (18%) in RPBE. On average rev-vdW-DF2 put the 7 from the gas 0.56 eV (77%) too low, the 5 splittings on the surface 0.29 eV (31%) too low and the 3 recombinations 0.28 eV (22%) too high. In rev-vdW-DF2, 29 differences between them of over 0.2 eV (0.87 on average) were 58% off, and 86% had the right sign. So rev-vdW-DF2 missed our pass mark (0.2 eV and 25%, with differences under 50% off and 85% right in sign). RPBE met it. Trends between faces are barely tested. No measured case had a halogen, a precursor or a large ligand, or was on Mo or a silicide.", "That check is of clean faces. Among spectators only two values were checked, water's binding among O on Ru and CO's barrier to burning among O on Rh (with 0.44 of a layer, against the measured 0.5), and the mean absolute error was 0.18 eV (20% of the mean size) in rev-vdW-DF2, 0.33 (37%) in r²SCAN+rVV10, 0.18 (21%) in optB88-vdW and 0.27 (30%) in RPBE. These are too few for a pass.", "A lower arrangement may exist. A fragment that is no step's reactant has seldom had such a start.", "Of 161 random states and tops on covered faces, a search twice as long from another seed found one lower by over 0.1 eV for 29 (18%), by 1.12 eV at most, and only a higher one for 25. It found one for 1 of the 2 that had none.", "In 14 random cases with no spin in the narrower cells, VASP's r²SCAN+rVV10 gave the saddles' heights over their two ends within 0.008 eV of this program's on average (1.0% of their mean size), and 0.04 eV at worst."], "outcome": "On the lowest proposed path DFT couldn't converge this step's saddle, so the barrier is only an estimate, which may be too high or too low. The top is no stationary point: DFT relaxed it with its reacting coordinates held where PET-MAD's path was highest, and with springs on any other bond within the adsorbate that was about to part. ", "top_above_the_reactants_eV": {"clean": {"rev-vdW-DF2": 1.22, "r²SCAN+rVV10": 1.28, "optB88-vdW": 1.29, "RPBE": 1.31}}, "top_above_the_free_molecule_eV": {"clean": {"rev-vdW-DF2": 0.37, "r²SCAN+rVV10": 0.37, "optB88-vdW": 0.59, "RPBE": 1.21}}, "top_above_the_products_eV": {"clean": {"rev-vdW-DF2": 1.62, "r²SCAN+rVV10": 1.78, "optB88-vdW": 1.75, "RPBE": 1.6}}, "reaction_energy_eV": {"covered": {"rev-vdW-DF2": 0.39, "r²SCAN+rVV10": 0.29, "optB88-vdW": 0.46, "RPBE": 1.27, "range": "0.98 eV, 163% of their mean size (0.17 eV without RPBE)", "signs": "agree"}, "clean": {"rev-vdW-DF2": -0.4, "r²SCAN+rVV10": -0.5, "optB88-vdW": -0.46, "RPBE": -0.29}}, "entrance": {"about": "A rough estimate of what it costs to get through the layer. PET-MAD pressed the molecule through the layer onto the slab and lifted it off in several ways, and DFT relaxed only the highest point of the lowest one or two, with the height of its centre held and springs that keep its bonds from stretching far, which can raise it. A point whose layer then moved by over 0.8 Å is passed over, so the easiest way in may be lower. It lay 2.4 Å from the slab. That is no saddle, it includes any rearranging of the layer, and the factor has no entropy.", "above_the_free_molecule_eV": {"rev-vdW-DF2": 0.91, "r²SCAN+rVV10": 0.91, "optB88-vdW": 0.74, "RPBE": 1.67, "range": "0.93 eV, 88% of their mean size (0.17 eV without RPBE)", "signs": "agree"}, "°C": [200, 300, 400], "log10_Boltzmann_factor": {"rev-vdW-DF2": [-9.7, -8.0, -6.8], "r²SCAN+rVV10": [-9.7, -8.0, -6.8], "optB88-vdW": [-7.9, -6.5, -5.5], "RPBE": [-17.8, -14.7, -12.5], "range": [9.9, 8.2, 7.0], "range_without_RPBE": [1.8, 1.5, 1.3]}}, "in_rev-vdW-DF2": {"apart": {"SiH3CH3*": "it lies clear of the slab", "CH3*": "C to 1 Si", "SiH3*": "Si to 1 Si"}, "at_the_top": {"bonds_to_the_slab_Å": {"C1–Si(s)": [2.06], "Si5–Nb(s)": [2.45, 2.88], "Si5–Si(s)": [2.59, 2.69], "H7–Nb(s)": [1.98], "H8–Nb(s)": [1.81]}, "own_bonds_Å": {"C1–H2": 1.1, "C1–H3": 1.1, "C1–H4": 1.11, "C1–Si5": 2.17, "Si5–H6": 1.48, "Si5–H7": 1.59, "Si5–H8": 1.77}, "bader_charge_e": -0.55, "bader_charges_e": {"C1": -0.87, "H2": 0.06, "H3": 0.12, "H4": 0.09, "Si5": 1.65, "H6": -0.59, "H7": -0.6, "H8": -0.41}, "work_function_eV": {"the_layer_alone": 5.2, "with_it": 5.18}, "wavenumbers_cm-1": "118i 190 227 248 326 335 405 499 519 598 696 704 847 861 1224 1226 1331 1375 1643 1706 2226 2881 2918 3015", "to_the_nearest_spectators_Å": ["H3–Cl(l) 2.43", "H8–Cl(l) 2.47", "H3–Cl(l) 2.50"]}}, "notes": ["SiH3CH3* is bound differently on the clean face (Si to 2 Nb and 1 Si; H to 1 Nb (×2)), so the two faces' values are of unlike states.", "In RPBE the reactant lies above the free molecule at this structure, so barriers and rates from that state mean little there."], "doubts": ["Some of these results are doubtful; see the notes after them."], "notes_on_the_results": {"doubts": ["SiH3CH3*, with the layer, moves an atom of the slab by about 1.57 Å, so it doesn't simply lie on the face as that was cut.", "In rev-vdW-DF2 2 of 6 starts of SiH3CH3* didn't stay as they were. The lowest of those became SiH2CH3* + H*, 0.27 eV above the given state, which may be short-lived.", "CH3*, with the layer, moves an atom of the slab by about 1.7 Å, so it doesn't simply lie on the face as that was cut.", "SiH3*, with the layer, moves an atom of the slab by about 1.6 Å, so it doesn't simply lie on the face as that was cut.", "In rev-vdW-DF2 1 of 5 starts of SiH3* didn't stay as they were. The lowest of those moved an atom of the surface by 2.3 Å, 0.53 eV above the given state.", "The top, with the layer, moves an atom of the slab by about 1.67 Å, so it doesn't simply lie on the face as that was cut."]}, "run_times": ["a search for a fragment's layers with the learned potential PET-MAD (107 atoms): 3,596 s on 16 vCPUs (AMD EPYC).", "anneals by molecular dynamics, and relaxations with a learned potential, and not DFT (101 atoms): 86 s on one shared H100.", "relaxations with a learned potential, and not DFT (101 atoms): 1 s on one shared H100.", "rev-vdW-DF2 relaxation of a slab in our DFT code, 5 runs (101 atoms): 80 to 365 s each on 16 vCPUs (AMD EPYC, Intel Xeon).", "rev-vdW-DF2 single point on a slab in our DFT code, with a search for lower electronic states, 6 runs (101 to 109 atoms): 35 to 525 s each on 16 vCPUs (AMD EPYC, Intel Xeon).", "a search for a fragment's poses with the learned potential PET-MAD (95 atoms): 298 s on 16 vCPUs (Intel Xeon).", "a search for a step's saddles with the learned potential PET-MAD, 3 runs (95 to 109 atoms): 929 to 1,800 s each on 16 vCPUs (AMD EPYC, Intel Xeon).", "a search for a fragment's poses among spectators with the learned potential PET-MAD (109 atoms): 1,732 s on 16 vCPUs (Intel Xeon).", "rev-vdW-DF2 search for a saddle and its ends in our DFT code, with the learned potential PET-MAD choosing the steps (109 atoms): 2,893 s on 16 vCPUs (Intel Xeon).", "r²SCAN+rVV10 single point on a slab in our DFT code, with a search for lower electronic states, 3 runs (101 to 109 atoms): 215 to 410 s each on 16 vCPUs (Intel Xeon).", "optB88-vdW single point on a slab in our DFT code, with a search for lower electronic states, 3 runs (101 to 109 atoms): 52 to 140 s each on 16 vCPUs (AMD EPYC, Intel Xeon).", "RPBE single point on a slab in our DFT code, with a search for lower electronic states, 3 runs (101 to 109 atoms): 27 to 111 s each on 16 vCPUs (AMD EPYC, Intel Xeon).", "rev-vdW-DF2 force constants of an adsorbate by finite differences in our DFT code, 2 runs (109 atoms): 338 to 425 s each on 16 vCPUs (AMD EPYC, Intel Xeon)."]}